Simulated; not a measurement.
{"formula": "Cu2SiSeS2", "space_group": "Imm2", "property": "dielectric response", "method": {"name": "r²SCAN perturbation theory, at 0 K", "program": "dft"}, "notes": ["In our tests on crystals that have gaps under 1.5 eV and no Pb or Bi, the electronic permittivity was up to 40% off.", "Our six compounds of Cu had electronic permittivities 15 to 38% too high.", "The indices and the reflectance, at normal incidence, hold well below the gap and above the vibrations, and the polarisability is by Clausius and Mossotti's relation. A single permittivity is a mean over directions, and the single index and the reflectance follow from the mean electronic permittivity. The principal indices are listed lowest first, and the birefringence is their spread.", "Tensors have x along a and y in the plane of a and b, and a Born tensor is that of the atom at its site's listed position, with a row for each direction of the field.", "The listed frequencies are harmonic, at Γ and transverse, with each degenerate set given once. Stability away from Γ wasn't calculated.", "The static permittivity is for a cell that keeps its shape, so it leaves out any part from a piezoelectric strain.", "The remaining notes are on the crystal's structure and ground state.", "r²SCAN puts Cu's and Ag's filled d levels too high, so such a compound's gap is typically 0.6 to 1.1 eV too narrow, and can close."], "caution": "Some of these results are doubtful; see the notes after them.", "structure": {"cell": {"a": 3.745, "b": 11.056, "c": 5.371}, "sites": [["Cu", "4d", 0, 0.3252, 0], ["Si", "2a", 0, 0, 0.0602], ["Se", "2b", 0, 0.5, 0.2856], ["S", "4d", 0, 0.1631, 0.2632]], "relaxed_in": "r²SCAN", "starting_structure": "a calculated one, made by putting other elements into a structure from the Materials Project or the Crystallography Open Database and relaxing it with the learned potential PET-OMat"}, "values": {"static_permittivity": 10.7, "electronic_permittivity": 8.69, "ionic_permittivity": 2.06, "refractive_index": 2.95, "principal_refractive_indices": [2.886, 2.942, 3.012], "birefringence": 0.126, "reflectance_below_the_gap": 0.243, "electronic_polarisability_Å3_per_formula_unit": 19.1, "static_permittivity_tensor": [[12.5, 0, 0], [0, 9.92, 0], [0, 0, 9.78]], "electronic_permittivity_tensor": [[9.07, 0, 0], [0, 8.33, 0], [0, 0, 8.66]], "born_charges_e": [{"site": "Cu", "mean": 0.72, "tensor": [[0.68, 0, 0], [0, 0.7, 0.26], [0, -0.01, 0.79]]}, {"site": "Si", "mean": 2.93, "tensor": [[3.55, 0, 0], [0, 3.16, 0], [0, 0, 2.07]]}, {"site": "Se", "mean": -1.49, "tensor": [[-3.0, 0, 0], [0, -0.66, 0], [0, 0, -0.8]]}, {"site": "S", "mean": -1.44, "tensor": [[-0.95, 0, 0], [0, -1.95, -0.54], [0, -0.48, -1.42]]}], "infrared_active_frequencies_cm-1": [97, 102, 103, 142, 152, 211, 269, 276, 279, 286, 315, 493, 542], "permittivity_that_each_adds": [0.1, 0.0, 0.02, 0.09, 0.08, 0.0, 0.02, 0.05, 0.06, 1.13, 0.06, 0.14, 0.29], "other_optical_frequencies_cm-1": [72, 287], "highest_polar_longitudinal_frequency_cm-1": 571}, "ground_state": {"method": "r²SCAN", "program": "dft", "energy_above_hull_meV_per_atom": 5, "magnetic_order": "none"}, "notes_on_the_results": {"notes": ["The k-mesh may be coarse for the vibrations. It wasn't refined further, since a small error in their forces would change the static permittivity by under 4%.", "The least direct gap is only 0.57 eV in r²SCAN, whose gaps are usually too narrow, so the electronic permittivity and the figures that follow from it may be too large. In our tests r²SCAN's ε∞ was 7% above measurement in GaAs, but 29% in Cu₂O, whose band edge has d states.", "Of the 2.06 that the ions add to the mean permittivity, 1.13 comes from the vibration at 286 cm⁻¹ (kinetic energy 66% Si, 16% S and 14% Se) and 0.29 from that at 542 cm⁻¹ (61% Si and 39% S). The lowest vibration that adds 0.1 or more is at 97 cm⁻¹ (79% Cu and 13% S), and adds 0.10. The polar vibrations' mean frequency, weighted by what each adds and taken over inverse squares, is 229 cm⁻¹.", "The lowest optical vibration's kinetic energy is 80% Cu and 20% S, and the highest one's 61% Si and 39% S."], "on_the_method": {"known_error": "In our tests against measurements, in r²SCAN, electronic permittivities over 5, in transition metals' compounds, were typically 16% too high (12 crystals), and static ones under 20 in those compounds were 13% off (10, mostly measured at room temperature)."}}, "run_times": {"this_property": ["r²SCAN DFPT Γ-point phonons, permittivity and Born charges with their ground state (6 atoms, 320 k-points, further k-points of its own for the field's response): 2.4 min on 4 vCPUs (Intel Xeon 6975P-C)."]}}